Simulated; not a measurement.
{"material": "amorphous Ge₁₉Se₈₁", "nominal_atomic_percent": {"Ge": 19.0, "Se": 81.0}, "how_its_cells_were_made": "A learned potential (a NEP) cooled 6 melts of about 100 atoms (starting temperature 1200 K) at 0.7 K/ps, under 0.3 GPa, and another, PET-MAD, annealed them. VASP, in r²SCAN+rVV10 without spin, then relaxed each glass's atoms and volume at 0 K. The melts were cooled under a load, which was chosen to bring six trial glasses near their measured densities. So fast a quench leaves more disorder than a real glass has, and the composition may really crystallise or unmix.", "cell": "Number 5 of 6. One cell's values scatter about the glass's.", "atoms_in_the_cell": {"Ge": 19, "Se": 81}, "structure": {"method": "A learned potential's quench, last relaxed in r²SCAN+rVV10 by our DFT code.", "cubic_cell_side_angstrom": 14.612, "positions_angstrom": {"Ge": [[0.11, 14.05, 11.22], [11.08, 10.92, 8.66], [11.83, 9.47, 11.98], [3.19, 14.43, 2.11], [0.58, 11.47, 2.65], [13.22, 1.81, 12.42], [9.38, 13.21, 7.58], [1.1, 3.7, 5.56], [3.11, 1.49, 7.6], [6.02, 4.89, 5.93], [8.08, 3.31, 10.16], [14.5, 11.59, 13.89], [6.5, 2.08, 12.43], [6.09, 11.95, 7.3], [8.65, 11.0, 0.34], [14.2, 6.72, 12.62], [5.45, 12.18, 1.09], [1.52, 8.31, 9.89], [4.69, 9.93, 9.57]], "Se": [[6.49, 10.97, 13.97], [2.87, 14.07, 8.84], [4.91, 3.02, 5.02], [1.77, 13.29, 3.64], [4.06, 12.16, 6.12], [8.42, 3.46, 12.53], [0.08, 1.63, 2.53], [3.71, 13.44, 0.04], [9.3, 1.89, 4.23], [10.37, 14.43, 4.05], [9.15, 11.99, 9.59], [13.39, 4.03, 5.07], [4.74, 8.13, 11.13], [5.35, 1.53, 6.78], [4.58, 2.61, 13.77], [10.66, 9.03, 7.28], [2.34, 3.23, 9.0], [1.79, 4.98, 3.64], [8.01, 5.42, 9.01], [3.27, 6.68, 10.01], [2.46, 10.21, 8.82], [5.8, 5.4, 8.28], [1.95, 4.96, 7.4], [9.56, 8.77, 2.77], [6.74, 14.37, 12.93], [13.05, 6.4, 8.28], [13.42, 3.13, 1.29], [12.39, 14.44, 11.32], [12.51, 10.28, 14.09], [6.07, 4.54, 1.98], [9.7, 13.14, 0.09], [8.61, 10.91, 2.73], [11.59, 12.53, 7.0], [0.9, 6.75, 5.0], [5.16, 14.45, 3.51], [11.97, 1.99, 14.44], [13.08, 3.67, 10.9], [12.85, 10.67, 10.21], [1.4, 10.39, 0.73], [9.48, 8.88, 14.25], [11.04, 7.43, 8.95], [0.32, 10.11, 4.61], [2.3, 2.01, 1.72], [5.04, 6.71, 4.71], [12.16, 3.43, 6.94], [14.6, 8.12, 8.06], [6.32, 9.66, 7.88], [11.95, 7.05, 12.05], [12.48, 1.05, 6.97], [7.86, 12.59, 5.85], [0.88, 1.15, 12.69], [2.22, 8.7, 4.83], [9.45, 9.57, 11.94], [0.9, 8.63, 12.17], [6.04, 5.87, 0.1], [14.5, 6.56, 0.36], [6.03, 13.38, 9.22], [12.22, 6.8, 3.17], [12.58, 0.38, 4.76], [7.29, 2.63, 1.25], [5.16, 10.52, 4.68], [11.88, 9.1, 3.39], [9.86, 1.86, 9.42], [1.04, 11.96, 11.86], [4.29, 10.63, 2.55], [13.04, 12.4, 2.15], [1.66, 1.41, 5.71], [5.93, 2.35, 10.14], [7.09, 7.82, 4.17], [12.18, 6.34, 0.9], [9.45, 2.89, 2.09], [4.27, 4.87, 13.4], [8.76, 0.89, 7.57], [5.36, 11.82, 10.87], [8.48, 7.03, 5.87], [6.88, 13.81, 2.05], [0.49, 14.22, 8.9], [9.01, 13.89, 12.59], [0.44, 4.84, 11.39], [8.31, 4.73, 5.39], [14.06, 13.63, 0.41]]}}, "density": {"method": "The volume that VASP's r²SCAN+rVV10 gave after the learned potential's quench.", "known_error": "It was about 4% under the measured density in 32 chalcogenide glasses and films.", "g_per_cm3": 4.14}, "thermal_conductivity": {"method": "Calculated by the harmonic theory of Allen and Feldman, in r²SCAN+rVV10 without spin, by our plane-wave PAW DFT code. That relaxed the cell's atoms again at its volume, to 0.003 eV/Å, and found its force constants by perturbation theory, at 300 eV and Γ. They were interpolated to 4×4×4 wavevectors, with the long-ranged forces of the Born charges. A mode's diffusivity sums its couplings to the others by the heat flux, and we gave that sum's delta function a Gaussian's standard deviation of 0.38 meV, which is four spacings of the lower half of the modes. The modes have Bose–Einstein statistics, and the structure is frozen at every temperature. Anharmonicity, the long free paths of sound waves, any electrons' heat and a film's interfaces are left out.", "known_error": "It usually reads low, and it failed its check on changes. For about 35 chalcogenide glasses and films at room temperature, it gave a median of about 0.75 of the measured value, and 0.6 to 1.15 for eight in ten. Most bulk selenides read about 0.7, as did Ge₂Sb₂Te₅, the best-measured film, while one laboratory's films and two Te-rich glasses mostly read high. It followed the changes among bulk Ge–Ga–Se glasses, but among like tellurides it did worse than assuming none. Other temperatures are unchecked, and many such glasses soften or crystallise below 600 K.", "at_300_k_w_per_m_k": 0.127, "along_x_y_and_z_at_300_k_w_per_m_k": [0.12, 0.136, 0.124], "by_temperature_w_per_m_k": {"100 K": 0.115, "150 K": 0.121, "200 K": 0.124, "250 K": 0.126, "300 K": 0.127, "400 K": 0.128, "500 K": 0.128, "600 K": 0.128}}, "dielectric_response": {"method": "Perturbation theory in r²SCAN+rVV10 by our DFT code, on one shifted k-point, with the ions' part from the harmonic modes at Γ. One soft mode can dominate that part in a cell.", "known_error": "These weren't checked against measurements, and defect levels in a quenched cell's gap can inflate them. In 99 chalcogenide cells the electronic constant was a median 6% above that of a method in VASP, and the static one 9%.", "electronic_dielectric_constant": 6.54, "static_dielectric_constant": 8.54, "mean_born_charges_e": {"Ge": 2.34, "Se": -0.55}}, "run_times": ["r²SCAN+rVV10 relaxation, perturbation theory with a field and Allen–Feldman sums in our DFT code (100 atoms): 1,292 s on 16 vCPUs (AMD EPYC)."]}